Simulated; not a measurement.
{"formula": "LaRu2PN", "space_group": "Cmcm", "property": "electric field gradients and quadrupole couplings", "method": {"name": "r²SCAN", "program": "dft", "known_error": "In our tests on 74 crystals, 83 quadrupole couplings of various elements lay typically 10% from the measured ones, and within 25% four times in five, though small ones can be far off."}, "notes": ["The gradients are for atoms at rest. Vzz is the tensor's principal value of largest size. A coupling is the size of eQVzz/h, for the isotope's tabulated quadrupole moment Q (Stone, IAEA, INDC(NDS)-0833, 2021)."], "caution": "Some of these results are doubtful; see the notes after them.", "values": {"sites": {"La": {"Vzz_1e21_V_per_m2": -3.6, "asymmetry": 0.47, "isotope": "139La", "quadrupole_coupling_size_MHz": 17.9, "highest_NQR_line_MHz": 3.75}, "Ru": {"Vzz_1e21_V_per_m2": 5.45, "asymmetry": 0.71, "isotope": "101Ru", "quadrupole_coupling_size_MHz": 60.6, "highest_NQR_line_MHz": 16.8}, "P": {"Vzz_1e21_V_per_m2": -0.51, "asymmetry": 0.58}, "N": {"Vzz_1e21_V_per_m2": 0.46, "asymmetry": 0.67, "Vzz_axis": "at 32° to its shortest bond (to Ru)", "isotope": "14N", "quadrupole_coupling_size_MHz": 0.226, "highest_NQR_line_MHz": 0.207}}}, "structure": {"cell": {"a": 3.805, "b": 11.257, "c": 7.098}, "sites": [["La", "4c", 0, 0.4571, 0.25], ["Ru", "8f", 0, 0.1688, 0.0535], ["P", "4c", 0, 0.7287, 0.25], ["N", "4a", 0, 0, 0]], "relaxed_in": "r²SCAN", "starting_structure": "a calculated one, made by putting other elements into a structure from the Materials Project or the Crystallography Open Database and relaxing it with the learned potential PET-OMat"}, "ground_state": {"method": "r²SCAN", "program": "dft", "energy_above_hull_meV_per_atom": 188, "magnetic_order": "none"}, "notes_on_the_results": {"notes": ["By Löwdin's projections, N's p orbital along the axis of Vzz holds 1.32 electrons, and the two across it 1.35 each on average. These counts move charge from anions to cations, so they compare only between sites with like neighbours, and to about 0.03 electron. In our tests an imbalance of under 0.2 electron followed the gradient poorly.", "At La, Ru and P, a coarser mesh of k-points may change the gradient by up to a quarter, or by 0.04 × 10²¹ V/m² where it is small."]}, "run_times": {"this_property": ["r²SCAN single point with electric field gradients, 2 runs (10 atoms): 13 s (1,344 k-points) and 21 s (2,700 k-points) on 16 vCPUs (AMD EPYC).", "r²SCAN single point (10 atoms, 540 k-points): 26 s on 4 vCPUs (AMD EPYC).", "Together these used 11 vCPU-minutes."]}}